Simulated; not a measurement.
{"formula": "Sr2Cu4AlSi3", "space_group": "P-4m2", "property": "relaxed structure and formation energy", "method": {"name": "r²SCAN", "program": "dft", "known_error": "On alloys and other crystals with few anions or none in our tests, it missed measured formation enthalpies by 0.05 eV per atom and volumes by 1.5% on average. Its competing phases and elements may have used any of our builds. Put on one zero, their energies agreed within 0.13 meV per atom in nine of ten, but about one magnetic run in fifty ended in another state."}, "notes": ["A learned potential took the relaxation's first steps, and DFT finished it. No distortion of lower symmetry was looked for, except any that an order of spins or orbitals brings, so the crystal may be unstable against one.", "The hull is built from a list of measured and predicted phases of these elements, in the same method. Most of those were relaxed by a learned potential and then loosely by DFT, which in a few left the potential's cell as it was.", "In our tests the cohesive energies of 22 transition metals missed by 0.4 eV per atom on average, and a compound carries its elements' errors in proportion.", "The states at the Fermi level are averaged over about 0.1 eV.", "A label such as Cu1 counts that element's sites, in the structure's order.", "The formation energy is relative to fcc Sr (ferromagnetic in r²SCAN, unlike the real metal; the moments lower that metal by about 8 meV per Sr atom), fcc Cu, fcc Al and diamond Si.", "Our list of phases has no other structure of this formula, so none was compared."], "values": {"formation_energy_eV_per_atom": -0.334, "energy_above_hull_meV_per_atom": 75, "cohesive_energy_eV_per_atom": 4.01, "band_gap_eV": 0.0, "states_at_fermi_level_per_eV_per_atom": 0.39, "unenhanced_sommerfeld_coefficient_mJ_per_K2_per_mol_of_atoms": 0.93, "density_g_per_cm3": 5.13, "volume_Å3_per_atom": 17.51, "magnetic_order": "none", "dimensions_of_bonding": 3, "is_polar": false, "nearest_neighbours_Å": {"Cu–Si": 2.42, "Cu–Al": 2.48, "Sr–Si": 3.17}, "neighbours": {"Sr": "6 Si (4 at 3.17 and 2 at 3.35 Å), 8 Cu (4 at 3.18 and 4 at 3.23 Å) and 2 Al at 3.35 Å [1 more Si at 3.74 Å]", "Cu1 and Cu2": "4 Si at 2.42 Å, 4 Cu at 2.92 Å and 4 Sr at 3.23 Å", "Cu3": "2 Al at 2.48 Å, 3 Si (2 at 2.48 and 1 at 2.50 Å) and 4 Sr at 3.18 Å", "Al": "4 Cu at 2.48 Å, 4 Si at 2.92 Å and 4 Sr at 3.35 Å [distorted cuboctahedron]", "Si1": "4 Cu at 2.48 Å, 4 Al at 2.92 Å and 4 Sr at 3.35 Å [distorted cuboctahedron]", "Si2": "5 Cu (4 at 2.42 and 1 at 2.50 Å) and 4 Sr at 3.17 Å [1 more Sr at 3.74 Å]"}, "shortest_distances_of_other_pairs_Å": {"Si–Si": 3.85}, "lowest_mixture_of_other_formulas": [{"formula": "Sr2CuSi3", "space_group": "Fmmm", "share_of_atoms": 0.6, "formation_energy_eV_per_atom": -0.549, "structure_is_from": "OQMD"}, {"formula": "Cu3Al", "space_group": "Pmmn", "share_of_atoms": 0.4, "formation_energy_eV_per_atom": -0.199, "structure_is_from": "the Materials Project"}], "energy_above_that_mixture_meV_per_atom": 75}, "structure": {"cell": {"a": 4.133, "c": 10.25}, "sites": [["Sr", "2g", 0, 0.5, 0.2426], ["Cu", "1a", 0, 0, 0], ["Cu", "1b", 0.5, 0.5, 0], ["Cu", "2g", 0, 0.5, 0.6338], ["Al", "1c", 0.5, 0.5, 0.5], ["Si", "1d", 0, 0, 0.5], ["Si", "2g", 0, 0.5, 0.8776]], "relaxed_in": "r²SCAN", "before_relaxation": {"source": "a calculated one from the Alexandria database", "space_group": "P-4m2", "cell": {"a": 4.173, "c": 10.261}, "sites": [["Sr", "2g", 0, 0.5, 0.2423], ["Cu", "1a", 0, 0, 0], ["Cu", "1b", 0.5, 0.5, 0], ["Cu", "2g", 0, 0.5, 0.6347], ["Al", "1c", 0.5, 0.5, 0.5], ["Si", "1d", 0, 0, 0.5], ["Si", "2g", 0, 0.5, 0.8782]]}}, "notes_on_the_results": {"notes": ["No lower state came from starting with parallel spins."]}, "run_times": {"relaxation_and_ground_state": ["The learned potential PET-MAD, first guess at the structure, which DFT may not use (10 atoms): 11 s on 4 vCPUs (Intel Xeon).", "r²SCAN single point, 5 runs (10 atoms): from 14 s (64 k-points, spin-polarised) to 27 s (486 k-points) on 4 vCPUs (AMD EPYC), summing to 99 s.", "r²SCAN relaxation (10 atoms, 256 k-points, 5 steps): 11 s on 16 vCPUs (AMD EPYC).", "r²SCAN single point with band energies (10 atoms, 256 k-points, bands at 126 k-points): 12 s on 16 vCPUs (AMD EPYC).", "Together these used 13 vCPU-minutes."]}}